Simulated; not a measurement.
{"formula": "NO3Br", "space_group": "P2_12_12_1", "property": "electric field gradients and quadrupole couplings", "method": {"name": "r²SCAN+rVV10", "program": "dft", "known_error": "In our tests on 74 crystals, 83 quadrupole couplings of various elements lay typically 10% from the measured ones, and within 25% four times in five, though small ones can be far off."}, "notes": ["The gradients are for atoms at rest. Vzz is the tensor's principal value of largest size. A coupling is the size of eQVzz/h, for the isotope's tabulated quadrupole moment Q (Stone, IAEA, INDC(NDS)-0833, 2021). A site's number counts its element's sites in the structure's order.", "The remaining notes are on the crystal's structure and ground state.", "The gap in r²SCAN+rVV10 is typically 20 to 30% too narrow, by our tests."], "caution": "Some of these results are doubtful; see the notes after them.", "structure": {"cell": {"a": 4.078, "b": 6.507, "c": 11.492}, "sites": [["N", "4a", 0.1722, 0.0131, 0.4719], ["Br", "4a", 0.2394, 0.0202, 0.2308], ["O", "4a", 0.0287, 0.0745, 0.5618], ["O", "4a", 0.0319, 0.0945, 0.3768], ["O", "4a", 0.0988, 0.1008, 0.9669]], "relaxed_in": "r²SCAN+rVV10", "starting_structure": "a calculated one from the Materials Project"}, "values": {"sites": {"N": {"Vzz_1e21_V_per_m2": 1.59, "asymmetry": 0.84, "isotope": "14N", "quadrupole_coupling_size_MHz": 0.788, "highest_NQR_line_MHz": 0.757}, "Br": {"Vzz_1e21_V_per_m2": 145, "asymmetry": 0.02, "Vzz_axis": "towards a neighbouring O", "isotope": "79Br", "quadrupole_coupling_size_MHz": 1085, "highest_NQR_line_MHz": 542}, "O1": {"Vzz_1e21_V_per_m2": 20.7, "asymmetry": 0.35, "isotope": "17O", "quadrupole_coupling_size_MHz": 12.8, "highest_NQR_line_MHz": 3.75}, "O2": {"Vzz_1e21_V_per_m2": 21.5, "asymmetry": 0.57, "isotope": "17O", "quadrupole_coupling_size_MHz": 13.3, "highest_NQR_line_MHz": 3.78}, "O3": {"Vzz_1e21_V_per_m2": -21.1, "asymmetry": 0.75, "isotope": "17O", "quadrupole_coupling_size_MHz": 13.0, "highest_NQR_line_MHz": 3.6}}}, "ground_state": {"method": "r²SCAN+rVV10", "program": "dft", "energy_above_hull_meV_per_atom": 40, "magnetic_order": "none"}, "notes_on_the_results": {"notes": ["Among the atoms of Br, Vzz lies along 4 different directions.", "By Löwdin's projections, Br's p orbital along the axis of Vzz holds 0.75 electrons, and the two across it 1.97 each on average. These counts move charge from anions to cations, so they compare only between sites with like neighbours, and to about 0.03 electron. In our tests such counts followed large changes of a gradient, but not always those of about 10%.", "Where the asymmetry is near 1, Vzz's sign and axis say little."]}, "run_times": {"this_property": ["r²SCAN+rVV10 single point with electric field gradients (20 atoms, 120 k-points): 13 s on 16 vCPUs (AMD EPYC).", "r²SCAN+rVV10 single point (20 atoms, 120 k-points): 14 s on 16 vCPUs (AMD EPYC).", "Together these used 7.2 vCPU-minutes."]}}